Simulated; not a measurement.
{"formula": "CsSb2F7", "space_group": "C2/c", "property": "refractive index and optical absorption", "method": {"name": "r²SCAN by independent particles, moved to HSE06's gap, without excitons, local fields, phonons or spin–orbit coupling", "program": "dft", "known_error": "In our tests on 54 crystals with direct gaps over 1.2 eV, it missed the refractive index measured below the gap by 3% on average, while Abbe numbers were about a quarter too high, and absorption near the edge was often only half the measured."}, "notes": ["If p, d or f levels of Sb form a band edge, spin–orbit coupling mixes them, which can brighten a weak or forbidden transition, though not one that parity forbids.", "The onsets rest on HSE06's gap, which is too narrow in such halides, and leave out excitons, which lower a real edge and so take back part of that error. In our tests on five, that gap lay from 1.5 eV under the measured edge of absorption to 0.3 above it.", "Coordinates of k are in the reciprocal axes of the conventional cell.", "The remaining notes are on the crystal's structure and ground state.", "The gap of a halide in r²SCAN is typically 25 to 35% too narrow, by our tests."], "caution": "The crystal's structure or ground state is in some doubt; see the notes after the results.", "structure": {"cell": {"a": 19.683, "b": 5.411, "c": 7.11, "beta": 83.63}, "sites": [["Cs", "4e", 0, 0.7829, 0.25], ["Sb", "8f", 0.1656, 0.256, 0.2357], ["F", "4c", 0.25, 0.25, 0], ["F", "8f", 0.07, 0.3117, 0.3514], ["F", "8f", 0.1182, 0.1253, 1.0313], ["F", "8f", 0.1606, 0.4064, 0.6473]], "relaxed_in": "r²SCAN", "starting_structure": "a calculated one from the Materials Project"}, "values": {"refractive_index_at_long_wavelengths": 1.61, "electronic_permittivity": 2.59, "refractive_index_at_589_nm": 1.63, "refractive_index_at_589_nm_by_polarisation": {"at 41° from c": 1.59, "along b": 1.63, "at 48° from a": 1.68}, "birefringence_at_long_wavelengths": 0.081, "birefringence_at_589_nm": 0.089, "abbe_number": 39, "onset_of_direct_absorption_at_1_per_μm_eV": 5.92, "onset_above_band_gap_eV": 0.17, "onset_of_direct_absorption_at_10_per_μm_eV": 5.94, "direct_absorption_at_589_nm_per_μm": 0, "efficiency_of_an_ideal_solar_cell_0.5_μm_thick_by_direct_absorption_percent": 0.0}, "ground_state": {"method": "r²SCAN", "program": "dft", "energy_above_hull_meV_per_atom": 20, "magnetic_order": "none"}, "notes_on_the_results": {"notes": ["Every transition is moved up by 0.86 eV, which makes the least direct gap 5.92 eV, as in HSE06. The band gap in HSE06 is 5.75 eV, and without phonons nothing is absorbed between the two.", "The transition across r²SCAN's least direct gap, at a point near k = (0.78, 0.41, −0.33), is weak: its Kane energy 2|p|²/m is 0.16 eV, as a mean over polarisations. The first transition at that point whose mean Kane energy is 1 eV or more lies 0.10 eV higher. But absorption is strong just above that gap, so the transition across the least direct gap doesn't describe the edge.", "Up to 13 eV, the mean ε₂, smoothed by 0.1 eV, has 5 peaks, of which the lowest in energy and the most prominent are 2.2 at 6.1 eV, 3.0 at 7.6 eV, 2.2 at 8.3 eV and 2.3 at 10.5 eV.", "The remaining notes are on the crystal's structure and ground state.", "The crystal's relaxation moved far from the starting structure.", "The crystal lies 20 meV per atom above another structure of this formula, a measured one (COD 4343796) in space group C2/c too but with its atoms arranged differently."]}, "run_times": {"this_property": ["HSE06 single point with band energies (20 atoms, 15 k-points, bands at 7 k-points): 31 s on 16 vCPUs (AMD EPYC).", "r²SCAN single point with independent-particle optics, 2 runs (20 atoms, 48 k-points): 32 s (1 k-point for the optics, 44 empty bands) and 15 min (74 empty bands, k·p interpolation between the k-points) on 4 vCPUs (AMD EPYC).", "Together these used 72 vCPU-minutes."]}}